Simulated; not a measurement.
{"formula": "SrCaZnN2", "space_group": "I4mm", "property": "Raman spectrum", "method": {"name": "harmonic modes at Γ, from force constants, Born charges and Raman tensors by perturbation theory in r²SCAN, with Placzek's formula for a powder's areas at 532 nm and 300 K, off resonance", "program": "The DFT code, with our own scripts for the modes, their symmetries and their areas", "known_error": "In our tests on 40 insulators, half of 110 measured Raman lines were met within 1.4%, and nine in ten within 7%; the line of largest area was the one that is measured strongest in 8 of 10 crystals (whose spectra we took from memory), and no efficiency was set against a measured one."}, "notes": ["Strongest means of largest area. Widths aren't calculated, and a narrow line may stand taller.", "Only a few kinds of bond are examined in naming a mode's motion, so it may also stretch others.", "The remaining notes are on the crystal's structure and ground state.", "The gap in r²SCAN is typically 20 to 30% too narrow, by our tests."], "caution": "Some of these results are doubtful; see the notes after them.", "structure": {"cell": {"a": 3.733, "c": 12.611}, "sites": [["Sr", "2a", 0, 0, 0], ["Ca", "2a", 0, 0, 0.322], ["Zn", "2a", 0, 0, 0.658], ["N", "2a", 0, 0, 0.5134], ["N", "2a", 0, 0, 0.802]], "relaxed_in": "r²SCAN", "starting_structure": "a calculated one from the Open Quantum Materials Database"}, "values": {"lines_allowed_by_symmetry": 8, "strongest_line_cm-1": 653, "strongest_line_percent_of_area": 33, "strongest_line_efficiency_1e-9_per_cm_per_sr": 540, "total_efficiency_1e-9_per_cm_per_sr": 1700, "lines": [{"frequency_cm-1": 123, "symmetry": "E", "area_percent_of_strongest": "<1", "kinetic_energy_and_motion": "Zn 34%, N 33%, Sr 30%"}, {"frequency_cm-1": 147, "symmetry": "E", "area_percent_of_strongest": 2, "kinetic_energy_and_motion": "Ca 78%, Sr 17%"}, {"frequency_cm-1": 190, "symmetry": "E", "area_percent_of_strongest": 16, "kinetic_energy_and_motion": "N 64%, Zn 29%"}, {"frequency_cm-1": 200, "symmetry": "A1", "area_percent_of_strongest": 68, "kinetic_energy_and_motion": "Sr 60%, Zn 21%"}, {"frequency_cm-1": 243, "symmetry": "A1", "area_percent_of_strongest": 25, "kinetic_energy_and_motion": "Ca 70%, Zn 22%"}, {"frequency_cm-1": 293, "symmetry": "E", "area_percent_of_strongest": 5, "kinetic_energy_and_motion": "N 90%; bends ZnN₂ groups"}, {"frequency_cm-1": 653, "symmetry": "A1", "area_percent_of_strongest": 100, "kinetic_energy_and_motion": "N 81%, Zn 19%; stretches Zn–N"}, {"frequency_cm-1": 693, "symmetry": "A1", "area_percent_of_strongest": 87, "kinetic_energy_and_motion": "N 91%; stretches Zn–N"}], "optical_modes_by_where_symmetry_allows_them": {"Raman and infrared": "4A1 + 4E"}, "mean_electronic_permittivity": 5.7}, "ground_state": {"method": "r²SCAN", "program": "dft", "energy_above_hull_meV_per_atom": 33, "magnetic_order": "none"}, "notes_on_the_results": {"notes": ["The line at 693 cm⁻¹ is 87% as strong as the strongest, so a small error could make them change places.", "In the vibration at 653 cm⁻¹, with the largest move of an atom taken as 0.1 Å, the first-order changes of length include −0.03 to +0.12 Å for Zn–N (1.82 Å long) and −0.10 to 0.00 Å for Ca–N (2.41 to 2.65 Å long, and changing most at 2.41).", "For the three strongest lines, the sites with at least 15% of the kinetic energy are: N1 (80%) and Zn (19%) in the A1 line at 653 cm⁻¹; N2 (87%) in the A1 line at 693 cm⁻¹; Sr (60%) and Zn (21%) in the A1 line at 200 cm⁻¹. An element's sites are numbered in the structure's order.", "With a least direct gap of only 1.20 eV in r²SCAN, the Raman strengths are rough, and in our test a gap of 1.2 eV gave ZnO the wrong strongest line. They grow fast as a gap narrows, so any error in the gap shows in them, and a laser of 2.33 eV that is near the real gap, or above it, gives other strengths, by resonance.", "Polar modes are given at their transverse frequencies, with only the Raman area that is scattered within about 15 cm⁻¹ of those. Their longitudinal and oblique waves scatter at other frequencies, up to 784 cm⁻¹, and are left out of the lines, the total and the shares.", "A separate calculation of its harmonic spectrum, by frozen waves, found no imaginary mode at its own wavevectors."]}, "run_times": {"this_property": ["r²SCAN DFPT Γ-point phonons, permittivity and Born charges with their ground state (5 atoms, 243 k-points, further k-points of its own for the field's response): 15 s on 16 vCPUs (Intel Xeon).", "r²SCAN DFPT Raman tensors and χ⁽²⁾ with their ground state (5 atoms, 6×6×6 k-mesh, 11×11×11 k-mesh for the density and further k-points of its own for the field's response): 26 s on 16 vCPUs (AMD EPYC).", "Together these used 11 vCPU-minutes."]}}